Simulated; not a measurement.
{"reaction": "Ge(hfac)2 + H2O → Ge(OH)(hfac) + Hhfac", "what": "Exchange of hfac in bis(hexafluoroacetylacetonato)germanium with H2O, in the gas", "ligands": {"hfac": "hexafluoroacetylacetonato", "OH": "hydroxo"}, "about": "Each species is calculated as one uncharged molecule in vacuum, in its lowest form found, whatever its form in a real solid, liquid or vapour. Molecules are chosen to fill series, and some have never been made.", "series": ["Exchange of hfac in M(hfac)2 with H2O, in the gas", "Exchange of X in GeX2 with H2O, in the gas"], "method": {"program": "The DFT code, in Gaussian basis sets, with all electrons and scalar relativity (X2C).", "structures": "Shapes, conformers and spins were searched with the learned potential OrbMol-v2. The lowest few of each spin were then relaxed in PBE0-D3(BJ), which also gave the harmonic vibrations. That used x2c-TZVPPall on C and H, and the energies' basis on other atoms.", "energies": "Single points on those structures, each with a search for lower electronic states, in x2c-TZVPPall (quadruple zeta from K on) with added diffuse functions, and with no counterpoise correction. Open shells are unrestricted, and so is a singlet where that lowers it. Each species has the spin that is lowest in ωB97M-V, which is the main method. ωB97M(2) is a double hybrid.", "thermal_terms": "An ideal gas at 1 bar, of rigid rotors with PBE0-D3(BJ)'s unscaled harmonic vibrations. The entropy of modes under about 100 cm⁻¹ is damped by Grimme's formula. Only one conformer counts, so entropies and free energies of floppy molecules are rough. All the methods share these terms, and the spin–orbit shift.", "charges_and_bond_orders": "Intrinsic charges and spin populations come from the DFT code's own form of intrinsic atomic orbitals, and bond orders are Wiberg–Mayer indices in similar orbitals.", "spin_orbit_coupling": "Only degenerate radicals' first-order lowering is counted, from their PBE0 orbitals, or for a free atom from the DFT code's built-in PBE atom."}, "check_against_measurements": "This reaction counts as unchecked, as the check had too few cases like it. On 30 measured exchange enthalpies (nearly all the mean, per ligand, of replacing all of a centre's halides, methyls or hydrides with HF or water), ωB97M-V is off by a mean of 5 kJ/mol (11%), and passes the marks that were set beforehand.", "check_of_the_search": "Of 139 random reactions that were searched again, with 2.5 times the effort and other random starts, 0 of 263 species and 2 of 32 saddles came out over 4 kJ/mol lower. The largest fall in a barrier was 41 kJ/mol (13%). The reaction enthalpies moved by a mean of 0.1 kJ/mol (0.04%). That leaves out 1 whose repeat hadn't ended.", "products_less_reactants": {"enthalpy_at_298_K_kJ_per_mol": {"ωB97M-V": 26.7, "PBE0-D3(BJ)": 19.2, "r²SCAN-D4": 20.2, "ωB97M(2)": 24.9}, "agreement": "The 4 values agree on its sign. They span 8 kJ/mol, or 28% of ωB97M-V's.", "its_parts_kJ_per_mol": {"ωB97M-V electronic energy": 25.3, "spin–orbit shift": 0.0, "PBE0-D3(BJ) zero-point energy": 7.5, "heating to 298 K": -6.1}, "PBE0-D3(BJ)_entropy_at_298_K_J_per_mol_K": 47, "ωB97M-V_Gibbs_energy_at_1_bar_kJ_per_mol": {"298 K": 13, "500 K": 1, "700 K": -11}, "D3(BJ)_dispersion's_part_of_PBE0's_value_kJ_per_mol": 14.1}, "barrier": {"path": "One step, in the reactant's spin, in which one molecule of the co-reactant binds to the centre, and passes a hydrogen to the leaving ligand's donor atom. No other mechanism was searched, and one may be faster. Any complex of the two reactants isn't calculated here. Where a Lewis acid meets a base such as NH3 or H2O, the barrier from their complex can be higher by 100 kJ/mol or more.", "search": "It's the lowest found in 24 tries with the learned potential OrbMol-v2, refined in PBE0-D3(BJ). Only the potential's own saddle, which lies close by, was followed downhill to both sides.", "check_against_measurements": "This kind of step is unchecked, as the check had no such case. A check on 9 measured activation energies (of β-hydride elimination from alkyls of B, Al and Ga, and of the decay of SiH4, Si2H6 and GeH4) missed its marks, as only 5 gave a saddle in PBE0. With ωB97M-V added for such saddles, 9 of the same cases give one, and ωB97M-V is off by a mean of 10 kJ/mol (6.3%), and most on Si2H6, whose saddle lies under its products. Its changes between like molecules are 83% off, and too few are clear for a verdict.", "notes": ["The saddle lies below the separate reactants, which first bind to each other.", "In enthalpy the saddle lies below the separate products, so parting those takes more than this barrier."], "from_the_separate_reactants_to_the_saddle_without_tunnelling": {"enthalpy_at_298_K_kJ_per_mol": {"ωB97M-V": -3.2, "PBE0-D3(BJ)": -13.1, "r²SCAN-D4": -17.3, "ωB97M(2)": 1.6}, "agreement": "The 4 values leave its sign open, as at least one is within 4 kJ/mol of zero. They span 19 kJ/mol.", "its_parts_kJ_per_mol": {"ωB97M-V electronic energy": 2.6, "spin–orbit shift": 0.0, "PBE0-D3(BJ) zero-point energy": -0.2, "heating to 298 K": -5.6}, "PBE0-D3(BJ)_entropy_at_298_K_J_per_mol_K": -157, "ωB97M-V_Gibbs_energy_at_1_bar_kJ_per_mol": {"298 K": 44, "500 K": 76, "700 K": 109}, "D3(BJ)_dispersion's_part_of_PBE0's_value_kJ_per_mol": -6.1}, "saddle_in_PBE0-D3(BJ)": {"imaginary_wavenumber_cm⁻¹": 433, "breaking": [{"bond": "O–H", "length_Å": 1.222, "order": 0.39}, {"bond": "Ge–O", "length_Å": 3.64, "order": 0.0}], "forming": [{"bond": "O–H", "length_Å": 1.166, "order": 0.44}, {"bond": "Ge–O", "length_Å": 1.905, "order": 0.64}], "moving_hydrogen's_intrinsic_charge_e": 0.38, "centre's_intrinsic_charge_e": 0.91, "atoms_Å": "Ge 0.000 0.000 0.000; F 2.026 3.458 -2.237; C 2.439 2.290 -2.719; F 3.727 2.402 -3.036; F 1.759 2.038 -3.840; C 2.180 1.172 -1.698; O 0.977 1.154 -1.306; C 3.219 0.337 -1.350; C 3.039 -0.728 -0.455; C 4.234 -1.662 -0.177; F 4.447 -1.760 1.130; F 3.958 -2.879 -0.651; F 5.359 -1.242 -0.753; O 2.000 -1.039 0.148; H 4.188 0.499 -1.789; F -1.868 -0.454 -6.010; C -1.040 0.455 -5.492; F 0.198 0.159 -5.881; F -1.359 1.641 -6.007; C -1.135 0.422 -3.956; O -0.719 -0.678 -3.503; C -1.662 1.534 -3.323; C -1.932 1.643 -1.957; C -2.638 2.926 -1.470; F -1.908 3.499 -0.512; F -3.830 2.621 -0.958; F -2.824 3.826 -2.435; O -1.711 0.821 -1.049; H -1.938 2.364 -3.951; O -0.320 -1.386 -1.266; H -0.594 -0.963 -2.379; H 0.377 -2.047 -1.296"}}, "rates": {"method": "Transition-state theory for this one path, with no tunnelling or recrossing, for a free precursor molecule in 100 Pa of the co-reactant. It's capped where the step or its reverse would outrun the collisions of hard spheres 5 Å across. Where the two bind by over about 90 kJ/mol, most of the precursor can be held as their complex, and reacts more slowly than this. It's the forward rate alone, in the high-pressure limit, so a small molecule at a reactor's pressure can be far slower, and a surface far faster. The rates aren't checked against measurements, and an error of 10 kJ/mol changes one 8-fold at 300 °C. The methods share their entropies, whose error can be tenfold too, and isn't in the spread.", "200 °C": {"log10_of_the_rate_per_s": {"ωB97M-V": 2.0, "PBE0-D3(BJ)": 3.1, "r²SCAN-D4": 3.6, "ωB97M(2)": 1.5}, "spread_across_methods_in_powers_of_ten": 2.1, "in_ωB97M-V": {"set_by": "the saddle", "ΔH_kJ_per_mol": -4, "log10_of_the_prefactor_of_exp(−ΔH/RT)_per_s": 1.6}}, "300 °C": {"log10_of_the_rate_per_s": {"ωB97M-V": 2.0, "PBE0-D3(BJ)": 2.9, "r²SCAN-D4": 3.3, "ωB97M(2)": 1.6}, "spread_across_methods_in_powers_of_ten": 1.7, "in_ωB97M-V": {"set_by": "the saddle", "ΔH_kJ_per_mol": -3, "log10_of_the_prefactor_of_exp(−ΔH/RT)_per_s": 1.7}}, "400 °C": {"log10_of_the_rate_per_s": {"ωB97M-V": 2.0, "PBE0-D3(BJ)": 2.8, "r²SCAN-D4": 3.1, "ωB97M(2)": 1.6}, "spread_across_methods_in_powers_of_ten": 1.5, "in_ωB97M-V": {"set_by": "the saddle", "ΔH_kJ_per_mol": -3, "log10_of_the_prefactor_of_exp(−ΔH/RT)_per_s": 1.8}}}, "species": [{"species": "Ge(hfac)2", "name": "bis(hexafluoroacetylacetonato)germanium", "formula": "C10H2F12GeO4", "spin": "singlet", "spins_tried": ["singlet", "triplet"], "starts_relaxed": {"by the learned potential": 38, "by DFT, until clearly higher": 5}, "in_PBE0-D3(BJ)": {"bonds_to_the_centre": [{"ligand": "hfac", "count": 2, "binds": "by 2 of its 2 possible donor atoms", "distances_Å": {"Ge–O": [1.962, 2.202]}, "sum_of_those_bonds'_orders": 0.88, "ligand's_intrinsic_charge_e": -0.45}], "angles_degrees": {"O–Ge–O": [80, 84, 90, 156]}, "centre's_charge_e": {"intrinsic": 0.9, "Bader": 1.44}, "dipole_moment_D": 0.15, "highest_filled_level_eV": -8.29, "orbital_gap_eV": 5.08, "zero_point_energy_kJ_per_mol": 352.6, "entropy_at_298_K_J_per_mol_K": 730, "strongest_harmonic_infrared_bands_[cm⁻¹,km/mol]": [[1199, 577], [1243, 961], [1279, 991], [1602, 461], [1703, 464]], "atoms_Å": "Ge 0.000 0.000 0.000; F 1.859 -4.265 -0.960; C 2.793 -3.460 -0.463; F 3.907 -3.625 -1.178; F 3.048 -3.831 0.790; C 2.293 -2.002 -0.485; O 1.247 -1.809 0.150; C 3.052 -1.040 -1.172; C 2.695 0.286 -1.156; C 3.613 1.323 -1.813; F 2.949 1.966 -2.774; F 4.013 2.217 -0.913; F 4.694 0.770 -2.359; O 1.660 0.823 -0.647; H 3.958 -1.335 -1.673; F -1.303 -2.137 -3.948; C -0.340 -1.226 -4.059; F 0.836 -1.855 -4.016; F -0.451 -0.645 -5.251; C -0.430 -0.219 -2.907; O -0.309 -0.782 -1.773; C -0.623 1.111 -3.186; C -0.820 2.046 -2.155; C -1.113 3.511 -2.533; F -1.138 3.700 -3.853; F -0.175 4.303 -2.020; F -2.292 3.880 -2.040; O -0.808 1.823 -0.937; H -0.679 1.431 -4.213"}}, {"species": "H2O", "name": "water", "formula": "H2O", "smiles": "O", "spin": "singlet"}, {"species": "Ge(OH)(hfac)", "name": "(hexafluoroacetylacetonato)(hydroxo)germanium", "formula": "C5H2F6GeO3", "spin": "singlet", "spins_tried": ["singlet", "triplet"], "starts_relaxed": {"by the learned potential": 38, "by DFT, until clearly higher": 5}, "in_PBE0-D3(BJ)": {"bonds_to_the_centre": [{"ligand": "OH", "count": 1, "distances_Å": {"Ge–O": 1.796}, "bond_order": 0.88, "relaxed_force_constant_N_per_m": 329, "ligand's_intrinsic_charge_e": -0.44}, {"ligand": "hfac", "count": 1, "binds": "by 2 of its 2 possible donor atoms", "distances_Å": {"Ge–O": [2.011, 2.011]}, "sum_of_those_bonds'_orders": 0.96, "ligand's_intrinsic_charge_e": -0.41}], "angles_degrees": {"O–Ge–O": [87, 90]}, "centre's_charge_e": {"intrinsic": 0.86, "Bader": 1.36}, "dipole_moment_D": 1.08, "highest_filled_level_eV": -7.78, "orbital_gap_eV": 4.64, "zero_point_energy_kJ_per_mol": 211.8, "entropy_at_298_K_J_per_mol_K": 518, "strongest_harmonic_infrared_bands_[cm⁻¹,km/mol]": [[1207, 493], [1244, 515], [1278, 527], [1493, 215], [1697, 446]], "atoms_Å": "Ge 0.000 0.000 0.000; O 0.448 -1.657 -0.530; H -0.254 -2.112 -0.997; F 1.979 -0.151 4.321; C 2.406 -1.016 3.403; F 1.784 -2.175 3.596; F 3.711 -1.208 3.591; C 2.094 -0.478 1.997; O 0.865 -0.328 1.785; C 3.143 -0.184 1.138; C 2.903 0.410 -0.093; C 4.095 0.839 -0.963; F 4.010 0.274 -2.163; F 5.263 0.494 -0.423; F 4.085 2.161 -1.119; O 1.790 0.688 -0.605; H 4.156 -0.366 1.453"}}, {"species": "Hhfac", "name": "hexafluoroacetylacetone (enol)", "formula": "C5H2F6O2", "smiles": "O=C(/C=C(\\O)C(F)(F)F)C(F)(F)F", "spin": "singlet"}], "run_times": ["search over shapes, conformers and spins, with the learned potential OrbMol-v2, 4 runs (3 to 29 atoms): 13 to 341 s each on 4 vCPUs (AMD EPYC, Intel Xeon).", "PBE0-D3(BJ) relaxations and vibrations, in the DFT code (29 atoms): 3,858 s on 16 vCPUs (AMD EPYC).", "single points in four functionals, with PBE0's charges and bond orders, in the DFT code, 2 runs (29 to 32 atoms): 410 to 504 s each on 16 vCPUs (AMD EPYC).", "PBE0-D3(BJ) relaxations and vibrations, in the DFT code (3 atoms): 7 s on 4 vCPUs (AMD EPYC).", "single points in four functionals, with PBE0's charges and bond orders, in the DFT code (3 atoms): 13 s on 4 vCPUs (AMD EPYC).", "PBE0-D3(BJ) relaxations and vibrations, in the DFT code, 2 runs (15 to 17 atoms): 81 to 840 s each on 8 vCPUs (AMD EPYC).", "single points in four functionals, with PBE0's charges and bond orders, in the DFT code, 2 runs (15 to 17 atoms): 58 to 171 s each on 8 vCPUs (AMD EPYC).", "search for the saddle point, with the learned potential OrbMol-v2 (32 atoms): 1,344 s on 4 vCPUs (AMD EPYC).", "PBE0-D3(BJ) saddle search and vibrations, in the DFT code (32 atoms): 1,062 s on 16 vCPUs (AMD EPYC)."]}